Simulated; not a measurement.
{"formula": "V2C", "space_group": "P-3m1", "property": "dilute substitutional solute", "of": {"solute": "P"}, "method": {"name": "r²SCAN supercell, relaxed in a fixed cell and corrected for its strain", "program": "dft", "known_error": "In pure non-magnetic metals, plain r²SCAN missed 22 measured heats of solution by 0.13 eV on average and up to 0.5, 32 changes of volume by 0.6 Å³ and up to 3.8, with transition metals' the worst, and 18 bindings with a vacancy by 0.07 eV and up to 0.2, and all three heats at saturation were 0.3 to 0.7 eV too high; no compound was checked."}, "notes": ["One atom of P took the place of one of C or V in a supercell of 72 atoms that repeats every 10.0 Å, and the atoms were relaxed in the fixed cell. Each of two unlike sites was calculated.", "The remaining notes are on the crystal's structure and ground state.", "A real form can lie above another if it is made at high pressure or temperature. DFT can also misrank two forms, as r²SCAN puts rutile above anatase, and hcp Co above bcc."], "caution": "Some of these results are doubtful; see the notes after them.", "structure": {"cell": {"a": 2.877, "c": 4.502}, "sites": [["V", "2d", "1/3", "2/3", 0.2543], ["C", "1a", 0, 0, 0]], "relaxed_in": "r²SCAN", "starting_structure": "a calculated one from the Materials Project"}, "values": {"replaces": "C", "heat_of_solution_from_its_element_eV": 0.23, "chemical_potential_of_the_replaced_atom_for_that_heat_from_its_element_eV": -1.68, "heat_of_solution_at_saturation_eV": 2.89, "change_of_volume_Å3_per_solute_atom": 8.8}, "ground_state": {"method": "r²SCAN", "program": "dft", "energy_above_hull_meV_per_atom": 12, "magnetic_order": "none"}, "notes_on_the_results": {"notes": ["Its heat of solution on C is 0.23 eV, counted from black P (space group Cmce; measured enthalpies usually start from red P or else from white P, which lies higher). That is for the growth of the host that favours the solute most, with a chemical potential, counted from the element at 0 K, of −1.68 eV for C, in equilibrium with elemental V. The heat would be 2.38 eV on V, in the growth that favours each. So those differences needn't be site preferences. The P prefers the site of C to that of V by 2.44 eV where the host is grown poorest in C, and the site of C to that of V by 1.59 eV where it is poorest in V. At saturation the heat on C is 2.89 eV, with chemical potentials, counted from the elements at 0 K, of −2.10 eV for P and −1.12 eV for C, in equilibrium with solid V₆C₅ from the Materials Project and solid V₃P from the Materials Project. The higher the heat at saturation, the less dissolves.", "With the P on C, relaxing moves the nearest atoms: 6 V by 0.16 Å outwards. The P stays on the site, and as nearest neighbours has 6 V at 2.18 Å. By the cell's stress and the host's bulk modulus, each atom of P would swell the crystal by 8.8 Å³, or 82% of a mean atom's volume. For the fixed cell's strain, 0.05 eV has been taken off its energy there. For a large misfit, larger cells changed the heats by up to 0.2 eV in our three tests, and may change them by more. This state has no moments, and no run started with one on the solute.", "On V the P would change the volume by +1.5 Å³, ends 0.75 Å off the site, and has 1 C at 1.91 Å.", "No site between the atoms was calculated. Each cell was relaxed again after the P had been pushed 0.3 Å off its place, so that no symmetry could hold it. That lowered the cell's energy by 0.14 eV for the lone P on V, and the results above are for that form. A lower form may still have been missed. Zero-point motion and the entropy of vibrations are left out.", "The remaining notes are on the crystal's structure and ground state.", "The crystal lies 12 meV per atom above another structure of this formula, one built by analogy with a form of Nb₂C, in space group Pnma."]}, "run_times": {"this_property": ["Choice of a supercell: 6 s on 16 vCPUs (AMD EPYC).", "r²SCAN single point (3 atoms, 5,184 k-points): 12 s on 4 vCPUs (AMD EPYC).", "r²SCAN single point, 2 runs (3 atoms, 5,184 k-points): 14 to 15 s each on 4 vCPUs (AMD EPYC).", "r²SCAN single point, 6 runs (72 atoms): from 22 s (25 k-points, spin-polarised) to 5.0 min (6×6×6 k-mesh) on 16 vCPUs (AMD EPYC), summing to 11 min.", "r²SCAN relaxation in a fixed cell, 7 runs (72 atoms, 25 k-points): from 18 s (4 steps) to 1.9 min (7 steps) on 16 vCPUs (AMD EPYC), summing to 7.2 min.", "Together these used 5.0 vCPU-hours.", "Its runs, timed or not, include those on the perfect crystal, but not any shared ones behind its elements' energies and its competing phases."]}}